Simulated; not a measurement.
{"film": "Ru", "face": "Ru(0001)", "precursor": "RuOF4", "co_reactants": ["H2O"], "about": "A calculated cycle of thermal atomic layer deposition (ALD), in growth on one face of the film itself, so it says nothing of nucleation on another material. Its values are calculated, and use a measurement only where they say so. The precursor and the process may never have been tried, and volatility wasn't calculated. * marks an adsorbed species, (g) a gas and (s) a solid. Formulas show which atoms are joined, and no multiple bonds.", "caveat": "In rev-vdW-DF2's tests of this slab with Cl, CO and an adatom, a finer k-mesh than the energies' moved an energy of adsorption by up to 0.01 eV (0.5%), a wider cell (where the site was the same) by 0.01 eV (0.6%), and more held layers by 0.07 eV (3.3%), where the percentages are of those energies' mean size.", "series": ["Thermal ALD on Ru(0001) with H2O, in which the metal's precursor changes", "Thermal ALD on Ru(0001) from RuOF4, in which the co-reactant changes", "Thermal ALD from RuOF4 and H2O, in which the film or its face changes"], "conditions": "RuOF4 at 10 Pa for 2 s, then H2O at 100 Pa for 10 s, each followed by 5 s in vacuum.", "method": {"slab": "The slab was cut from the crystal at rev-vdW-DF2's lattice (a = 2.711, c = 4.276 Å), and is 6.4 Å thick, with its lowest 50% of atoms held.", "dft": "Plane-wave PAW DFT in our DFT code. Each adsorbed fragment and each step was calculated alone on a slab about 11 to 14 Å wide. Learned potentials proposed poses and paths, and rev-vdW-DF2 gave the structures and the adsorbates' harmonic vibrations. r²SCAN+rVV10, optB88-vdW and RPBE are single points on those. optB88-vdW is close kin to rev-vdW-DF2, so their agreement shows little. RPBE has no dispersion, and can leave a molecule unbound on those structures, which acts as a false barrier to its landing, so its kinetics means little for bulky precursors.", "network": "The steps were listed by rule: the loss of each ligand, the scissions of small fragments, chosen transfers of H and of ligands, and the ways to volatile products. A step outside that list may be faster. A metal complex or silane that any of our cycles doses is taken only in the pose in which it lands, even where a step makes it on the face. Some have a form that is lower by 0.2 to about 2 eV, so such a step can be far too slow.", "rates": "Harmonic transition-state theory, on the adsorbates' own modes less a saddle's lowest, with those under 50 cm⁻¹ raised to that, and ideal gases with their full entropy. There's no tunnelling, and equivalent paths count once. Diffusion and a molecule's landing in its adsorbed state are assumed to have no barrier. An atom joins or leaves a solid, with no barrier, as a bare adatom. On a flat face a lone one usually lies well above the solid, so the last ligand may leave more easily at a real step or island. A metal atom can also do so with one of the face's O, as at a kink, and in a further run with one halogen. Either can give etching, which may or may not be real. Where DFT's layers of a compound film's own elements, or of Al or Zn, gather into islands, atoms also pass straight between those and the solids, which can speed etching as well as growth, though a step's values are a lone adatom's. Other atoms first have to leave theirs.", "simulation": "Our own mean-field rate equations, with 15 sites a nm² and nothing fitted to measurements, ran from the clean face for up to 100 cycles. Residues can go on building up for thousands, so even a growth that isn't marked as still changing may later fall, or stop. By-products never return, one with a metal, Si or B but no C or H leaves no faster than its vapour pressure in that functional allows (where it isn't also a reactant, and the calculated solids and 100 Pa of O2 can make it up; RPBE's is often many powers of ten above the others', and can give false etching), and the face keeps its structure. In a cycle, residues stay on top and block the face, and a solid that their chemical potentials favour is only noted. The precursor was also run by itself, on the steps that all its cycles on this face share, and once more with its metal's carbides, nitrides, oxides and phosphides free to grow and one atomic layer of the film within reach. Any carbon of its own can also become graphite, with no barrier, in a third such run, and in no other. In those three its own O, and its N except on a nitride, are crowded as its other fragments are. No other solid has a surface of its own, so the model can miss the growth of an oxide that ends a real window. The cycles ended sooner only where they repeated exactly, or were very slow to integrate. Any others are marked as still changing if their deposit varied by over 5% plus 0.005 atoms a nm² in the last 30, unless they swing. A swing's mean can depend on the time steps. Bare foreign adatoms that are under 1e-20 a site name no solid, unless the face also holds islands of them, or bare carbon chains. A gas whose solids weren't calculated is assumed to have another halide's vapour pressure: RuF3 takes RhF3's, RuF4 takes RhF4's, RuOF3 takes MoOF3's, RuOF2 takes MoOF2's and RuOF takes MoOF's. In rev-vdW-DF2 at 300 °C, 37 pairs of one metal's like chlorides, bromides and iodides, of which at least one was under 100 Pa, differed by a mean 0.8 powers of ten (6% of the free energy of vaporisation), and Mo's and Rh's fluorides by up to 4.", "crowding": "A fragment's binding weakens as in DFT's layers of it, or of one with the same two or more atoms other than H, and steeply beyond the densest, which a small cell can make too sharp for a large ligand. Any other, and NH3, is raised by the layer's spreading pressure times its van der Waals footprint, and if it's volatile by at most its binding. Any attraction in DFT's layers is left out, unless single atoms gather into islands. A gas with a calculated vapour pressure counts as volatile above 1e-4 Pa, a sharp switch that can itself start or stop the growth. Only this cycle's own layers lend their curves, so another cycle on this face may crowd the same fragment differently. A molecule that may lie on top of the layer takes almost no room, so one that evaporates slowly can pile up past a layer. A metal complex's saddle is raised as its reactants are, and any other by the mean of its two sides. There are no hydrogen bonds between unlike species, so NH3 and H2O are hindered too much. In 5678 of our rev-vdW-DF2 calculations of a fragment or a saddle in a layer of another, made after this rule was chosen, the mean rise was 0.52 eV, and 0.80 eV by this rule, whose mean error was 0.50 eV (77% of the rises' mean size). 40% of those layers were of O, CO, Cl or F, and 75% on pure metals. A full layer can jam, since a step's products need their whole size in it, which can give a false lack of growth. Growth can be very sensitive to those sizes: making one residue 7% smaller cut one cycle's a hundredfold, and giving fragments that differ only in H their own sizes, in place of one, moved some onsets by over 200 K, in several functionals alike. The model also assumes that H crowds only H, that bare metal atoms crowd only each other, that a co-reactant's own O, N, halogen, Si, B, Al or Zn species crowd only each other (but for O beside a halide or oxide precursor), and that all the rest crowd each other. In DFT's layers those groups do crowd each other. The assumption stands in for a real layer's defects and for reactions on top of it, so the groups' amounts can add up to more than a real face holds. One further run has a single group."}, "checks_against_measurements": ["This model missed our pass mark against published processes (70% of each outcome right, and temperatures within 50 K, better than guessing their median and 75% in order). So did an earlier version, whose cases guided its changes. It ran at its own doses, on flat faces, and is fitted to no case, but wasn't built blind to any. Growth counted, self-limited or not, at any temperature that the paper tried, unless one foreign solid stayed favoured. The figures are rev-vdW-DF2's. Its new cases are too few for a pass. Of 6 processes that grew the metal, it grew it in 3, but all of those are just old cases with one more dose. In 6 that grew an oxide or a nitride, it grew no metal, but nothing else either. For 7 precursors, its temperatures of decomposition were a mean 219 K from the published ones (42% of the absolute temperature; +162 K with its sign), or 120 K (23%; +40 K) if their carbon can become graphite, against 85 K for guessing their median. Many of the published ones are only upper bounds, and one is disputed. On the old cases, which are no test of the changes, it grew the metal in 19 of the 24 that did (RPBE in 4, and rev-vdW-DF2 in 2 if every adsorbate crowds every other), and wrongly in 3 of the 11 that didn't. It was off by 78 K (16%; +58 K) in 18 lowest reported temperatures of growth, against 47 K for guessing, and by 267 K (50%; +255 K) in 8 of decomposition, or 126 K (24%; +37 K) with graphite, against 86 K. Temperatures outside 50 to 650 °C count as those ends, and without graphite 9 of the 15 precursors didn't decompose below 650 °C. Most of the processes that grew the metal burn the ligands of Ru, Rh or Ir, and none confirms the model's growth from a chloride, or of a silicide or an aluminide.", "Against the tabulated enthalpies of 26 whole reactions of 12 precursors (halides, carbonyls and RuO₄), for each molecule of precursor, the mean absolute error was 1.57 eV (47% of the mean size) in rev-vdW-DF2, 1.59 (47%) in r²SCAN+rVV10, 1.94 (57%) in optB88-vdW and 1.76 (52%) in RPBE. Every one was too far uphill in every method, so the methods' spread doesn't show this error. VASP repeated three of them in all but RPBE, and was a further 0.05 to 0.36 eV uphill (2% to 13% of the error). In rev-vdW-DF2, 93 differences between them of over 0.3 eV (5.1 on average) were 15% off, and 95% had the right sign. So rev-vdW-DF2 missed our pass mark (0.5 eV and 15%). For 3 that burn two precursors' ligands, the mean absolute error was 5.53 eV (8.9% of the mean size) in rev-vdW-DF2, 4.46 (7.1%) in r²SCAN+rVV10, 5.67 (9.1%) in optB88-vdW and 4.88 (7.8%) in RPBE. So rev-vdW-DF2 missed our pass mark (the same).", "Against 15 barriers of small molecules on Ru, Rh, Ir and NiAl, derived from measurements (three are those of functionals that match molecular beams, one of them RPBE), the mean absolute error was 0.41 eV (46% of the mean size) in rev-vdW-DF2, 0.50 (55%) in r²SCAN+rVV10, 0.35 (39%) in optB88-vdW and 0.16 (18%) in RPBE. On average rev-vdW-DF2 put the 7 from the gas 0.56 eV (77%) too low, the 5 splittings on the surface 0.29 eV (31%) too low and the 3 recombinations 0.28 eV (22%) too high. In rev-vdW-DF2, 29 differences between them of over 0.2 eV (0.87 on average) were 58% off, and 86% had the right sign. So rev-vdW-DF2 missed our pass mark (0.2 eV and 25%, with differences under 50% off and 85% right in sign). RPBE met it. Trends between faces are barely tested. No measured case had a halogen, a precursor or a large ligand, or was on Mo or a silicide.", "Against 9 binding energies of H, O and small molecules on Ru, Rh and Ir, derived from measurements, the mean absolute error was 0.33 eV (29% of the mean size) in rev-vdW-DF2, 0.49 (43%) in r²SCAN+rVV10, 0.33 (29%) in optB88-vdW and 0.29 (25%) in RPBE. In rev-vdW-DF2, all of them were too strong. RPBE's error is mostly that of NH₃ and two alkanes, which it binds too weakly or not at all. In rev-vdW-DF2, 7 differences between them of over 0.2 eV (0.61 on average) were 25% off, and 100% had the right sign. So rev-vdW-DF2 missed our pass mark (0.2 eV and 25%, with differences under 50% off and 85% right in sign). Trends between faces are barely tested. No measured case had a halogen, a precursor or a large ligand, or was on Mo or a compound."], "this_network": {"fragments": 24, "steps": {"with a saddle": 31, "with no saddle on their lowest proposed path": 1, "dropped, since a fragment of theirs falls apart by itself": 1, "left out for want of a value": 1}, "layers": 4, "left_out": ["RuOF4* + H* → RuOF3* + HF*"]}, "how_steps_are_given": "Each functional's list is the reaction energy and the barrier (electronic, in eV), and log10 of the rate constant per second at 200, 300 and 400 °C. All are for the bare face, and count from reactants that lie apart, so crowding changes them. A rate is the constant times each reactant's coverage, and a landing's is for one site at its dose's pressure. The bonds and the prefactor are rev-vdW-DF2's, and the prefactor goes with the electronic barrier at 300 °C. The lists of fastest steps rank only scissions, chosen transfers and desorption, and not additions or most other reverse steps, which may be faster.", "cycle": {"simulation": "rev-vdW-DF2's at 400 °C", "outcome": "no growth of Ru, with solid RuO2 favoured", "route": "A closed route for one unit of film, which doesn't run at any useful rate. It's pieced together from the commonest steps in any of that simulation's cycles, with a preference for taking up a co-reactant and for ordinary by-products.", "net": {"reaction": "RuOF4(g) + 2 H2O(g) → Ru(s) + 3/2 O2(g) + 4 HF(g)", "electronic energy, and free energy at 200, 300 and 400 °C with each gas at 1 bar, in eV": {"rev-vdW-DF2": [2.55, 0.82, 0.49, 0.16], "r²SCAN+rVV10": [2.58, 0.85, 0.52, 0.19], "optB88-vdW": [2.79, 1.06, 0.73, 0.4], "RPBE": [2.49, 0.77, 0.44, 0.1]}, "agreement": "The functionals agree on the sign at 300 °C, where they differ by up to 0.29 eV, or 53% of its mean size.", "by_other_methods": {"about": "Enthalpy at 298 K, partly from measurement. The gases and the solid's free atoms are in each method, in Gaussians, with rev-vdW-DF2's vibrations. The atoms condense by their elements' measured enthalpies of sublimation (CRC Handbook, 2000), and a compound forms from its elements in rev-vdW-DF2. It has no spin–orbit coupling, whose lowering of a heavy atom would put deposition further downhill. No rate or simulation uses it. Against the tabulated enthalpies of 12 reductions of gaseous halides and oxides by H₂, the mean absolute error was 0.46 eV (20% of the mean size) in ωB97M-V, 0.55 (23%) in ωB97M(2) and 0.35 (15%) in CCSD(T). So ωB97M-V missed our pass mark (0.5 eV and 15%). On the 26 reactions by which the slabs' methods were checked, the mean absolute error was 0.72 eV (21% of the mean size) in ωB97M-V, 0.85 (25%) in ωB97M(2) and 0.32 (9.4%) in CCSD(T). On the 3 that burn ligands, the mean absolute error was 1.68 eV (2.7% of the mean size) in ωB97M-V, 1.68 (2.7%) in ωB97M(2) and 0.32 (2.1%) in CCSD(T) (on the 1 that gave a value). No scored case had Rh or Ir.", "enthalpy_at_25_°C_eV": {"CCSD(T)": 1.06, "ωB97M-V": 0.85, "ωB97M(2)": 1.68}}}, "doses": [{"dose": "RuOF4", "sum": "RuOF4(g) + 2 O* → Ru(s) + 3/2 O2(g) + 4 F*", "steps": [{"step": "RuOF4(g) → RuOF4*", "rev-vdW-DF2": [-4.61, 0.0, 3.8, 3.7, 3.7], "r²SCAN+rVV10": [-5.4, 0.0, 3.8, 3.7, 3.7], "optB88-vdW": [-4.69, 0.0, 3.8, 3.7, 3.7], "RPBE": [-2.98, 0.0, 3.8, 3.7, 3.7]}, {"step": "RuOF4* → RuF4* + O*", "rev-vdW-DF2": [-0.75, 0.06, 12.2, 12.3, 12.3], "r²SCAN+rVV10": [-0.9, 0.02, 12.5, 12.6, 12.6], "optB88-vdW": [-0.83, 0.05, 12.3, 12.4, 12.4], "RPBE": [-0.64, 0.04, 12.3, 12.4, 12.5], "bonds_at_the_saddle": "Ru–O 2.46 Å", "log10_prefactor": 12.8}, {"step": "RuF4* → RuF3* + F*", "rev-vdW-DF2": [-0.51, 0.17, 10.8, 11.1, 11.4], "r²SCAN+rVV10": [-0.37, 0.31, 9.4, 9.9, 10.3], "optB88-vdW": [-0.41, 0.25, 10.0, 10.4, 10.8], "RPBE": [-0.64, 0.02, 12.4, 12.4, 12.5], "bonds_at_the_saddle": "Ru–F 2.14 Å", "log10_prefactor": 12.6}, {"step": "RuF3* → RuF2* + F*", "rev-vdW-DF2": [0.01, 0.43, 8.9, 9.7, 10.3], "r²SCAN+rVV10": [0.03, 0.49, 8.4, 9.3, 9.9], "optB88-vdW": [0.03, 0.44, 8.9, 9.7, 10.2], "RPBE": [-0.04, 0.34, 10.0, 10.6, 11.0], "bonds_at_the_saddle": "Ru–F 2.99 Å", "log10_prefactor": 13.6}, {"step": "RuF2* → RuF* + F*", "rev-vdW-DF2": [-0.41, 0.16, 11.4, 11.7, 11.9], "r²SCAN+rVV10": [-0.42, 0.18, 11.1, 11.5, 11.7], "optB88-vdW": [-0.41, 0.15, 11.5, 11.7, 11.9], "RPBE": [-0.38, 0.15, 11.5, 11.8, 12.0], "bonds_at_the_saddle": "Ru–F 2.54 Å", "log10_prefactor": 13.1}, {"step": "RuF* → Ru* + F*", "rev-vdW-DF2": [0.7, 1.0, 3.1, 4.5], "r²SCAN+rVV10": [0.65, 1.07, 1.5, 3.4, 4.8], "optB88-vdW": [0.68, 1.09, 1.3, 3.3, 4.7], "RPBE": [0.92, 1.28, -0.8, 1.6, 3.2], "bonds_at_the_saddle": "Ru–F 2.66 Å", "log10_prefactor": 12.9}, {"step": "2 O* → O2*, with no saddle by assumption", "times": "3/2", "note": "Many starts of O2* fell apart as they relaxed on the learned potential PET-MAD, so the simulation lets it split and rejoin with no saddle, beside any path that has one. DFT didn't test that.", "reaction_energy_eV": {"rev-vdW-DF2": 5.12, "r²SCAN+rVV10": 5.59, "optB88-vdW": 5.11, "RPBE": 4.73}}, {"step": "O2* → O2(g)", "times": "3/2", "rev-vdW-DF2": [1.0, 1.0, 5.8, 7.5, 8.7], "r²SCAN+rVV10": [0.82, 0.82, 7.7, 9.1, 10.1], "optB88-vdW": [1.02, 1.02, 5.5, 7.3, 8.5], "RPBE": [0.36, 0.36, 12.6, 13.1, 13.1], "log10_prefactor": 16.3}, {"step": "Ru* → Ru(s)", "reaction_energy_eV": {"rev-vdW-DF2": -1.34, "r²SCAN+rVV10": -1.37, "optB88-vdW": -1.26, "RPBE": -1.24}}]}, {"dose": "H2O", "sum": "2 H2O(g) + 4 F* → 4 HF(g) + 2 O*", "steps": [{"step": "H2O(g) → H2O*", "times": "2", "rev-vdW-DF2": [-0.61, 0.0, 5.3, 5.2, 5.2], "r²SCAN+rVV10": [-0.74, 0.0, 5.3, 5.2, 5.2], "optB88-vdW": [-0.61, 0.0, 5.3, 5.2, 5.2], "RPBE": [-0.17, 0.0, 4.6, 4.5, 4.5]}, {"step": "H2O* + F* → HF* + OH*", "times": "2", "rev-vdW-DF2": [0.26, 0.28, 10.1, 10.5, 10.9], "r²SCAN+rVV10": [0.32, 0.32, 9.7, 10.2, 10.6], "optB88-vdW": [0.29, 0.3, 9.8, 10.3, 10.7], "RPBE": [0.29, 0.32, 9.7, 10.2, 10.6], "bonds_at_the_saddle": "O–H 2.27 Å, H–F 0.95 Å", "log10_prefactor": 13.0}, {"step": "OH* + F* → HF* + O*", "times": "2", "rev-vdW-DF2": [0.06, 0.2, 11.2, 11.4, 11.5], "r²SCAN+rVV10": [0.14, 0.28, 10.3, 10.7, 10.9], "optB88-vdW": [0.09, 0.21, 11.0, 11.2, 11.4], "RPBE": [-0.1, 0.15, 11.8, 11.8, 11.9], "bonds_at_the_saddle": "F–H 1.18 Å, H–O 1.22 Å", "log10_prefactor": 13.1}, {"step": "HF* → HF(g)", "times": "4", "rev-vdW-DF2": [0.22, 0.22, 11.9, 12.2, 12.3], "r²SCAN+rVV10": [0.33, 0.33, 10.7, 11.2, 11.5], "optB88-vdW": [0.23, 0.23, 11.7, 12.0, 12.2], "RPBE": [-0.04, 0.0, 13.0, 13.1, 13.1], "log10_prefactor": 14.1}]}]}, "competing_reactions": {"fastest_steps_of_each_reactant_and_ligand": {"RuOF4*": [{"step": "RuOF4* → RuF4* + O*", "values": "as above"}, {"step": "RuOF4* → RuOF3* + F*", "rev-vdW-DF2": [-0.41, 0.25, 10.8, 11.2, 11.5], "r²SCAN+rVV10": [-0.43, 0.31, 10.1, 10.7, 11.1], "optB88-vdW": [-0.43, 0.24, 10.8, 11.3, 11.6], "RPBE": [-0.56, 0.14, 11.9, 12.2, 12.4], "bonds_at_the_saddle": "Ru–F 2.35 Å", "log10_prefactor": 13.4}, {"step": "RuOF4* → RuOF4(g)", "rev-vdW-DF2": [4.61, 4.61, -31.1, -22.7, -16.8], "r²SCAN+rVV10": [5.4, 5.4, -39.6, -29.7, -22.7], "optB88-vdW": [4.69, 4.69, -32.0, -23.4, -17.4], "RPBE": [2.98, 2.98, -13.8, -8.4, -4.6], "log10_prefactor": 17.8}], "H2O*": [{"step": "H2O* + F* → HF* + OH*", "values": "as above"}, {"step": "H2O* → H2O(g)", "rev-vdW-DF2": [0.61, 0.61, 9.0, 9.9, 10.6], "r²SCAN+rVV10": [0.74, 0.74, 7.6, 8.8, 9.6], "optB88-vdW": [0.61, 0.61, 9.0, 10.0, 10.6], "RPBE": [0.17, 0.17, 13.0, 13.1, 13.1], "log10_prefactor": 15.3}, {"step": "H2O* + O* → 2 OH*", "rev-vdW-DF2": [0.2, 0.53, 7.3, 8.0, 8.6], "r²SCAN+rVV10": [0.18, 0.61, 6.5, 7.4, 8.0], "optB88-vdW": [0.21, 0.54, 7.2, 8.0, 8.6], "RPBE": [0.39, 0.57, 6.9, 7.7, 8.3], "bonds_at_the_saddle": "O–H 1.30 Å, H–O 1.16 Å", "log10_prefactor": 12.7}]}, "the_precursor_alone": {"about": "One dose and purge of the precursor on the clean face at 400 °C, in rev-vdW-DF2's simulation.", "gases_given_off_less_taken_up_per_nm2": {"RuOF4(g)": -13, "RuF4(g)": 11, "RuOF3(g)": 1.0, "O2(g)": 0.063}, "left_on_each_nm2": {"O*": 12, "F*": 4.1}, "doubt": "For its gases to leave at 400 °C, the model's crowding has to weaken their binding: RuF4's by at least 1.4 eV and RuOF3's by at least 1.8 eV. On a real face they may stay, or react in another way.", "one_of_its_routes": "RuOF4(g) → RuF4(g) + O*", "steps": [{"step": "RuOF4(g) → RuOF4*", "values": "as above"}, {"step": "RuOF4* → RuF4* + O*", "values": "as above"}, {"step": "RuF4* → RuF4(g)", "rev-vdW-DF2": [4.07, 4.07, -24.4, -17.0, -11.8], "r²SCAN+rVV10": [4.28, 4.28, -26.6, -18.8, -13.4], "optB88-vdW": [4.19, 4.19, -25.6, -18.0, -12.7], "RPBE": [2.42, 2.42, -6.8, -2.5, 0.6], "log10_prefactor": 18.8}]}, "by_thermodynamics": {"about": "Each reactant's most favourable overall reaction by itself or with the film, whatever its rate, among the calculated solids and this network's gases, by rev-vdW-DF2's free energy at 300 °C.", "RuOF4": {"reaction": "1/2 Ru(s) + RuOF4(g) → 1/2 RuO2(s) + RuF4(g)", "electronic energy, and free energy at 200, 300 and 400 °C with each gas at 1 bar, in eV": {"rev-vdW-DF2": [0.01, -0.09, -0.11, -0.13], "r²SCAN+rVV10": [-0.68, -0.78, -0.8, -0.82], "optB88-vdW": [-0.16, -0.26, -0.28, -0.3], "RPBE": [0.09, -0.01, -0.03, -0.05]}, "agreement": "The functionals agree on the sign at 300 °C, where they differ by up to 0.77 eV, or 252% of its mean size."}, "H2O": "none"}, "decomposition_in_the_gas": {"method": "Single points in Gaussian bases in our DFT code, on PBE0-D3(BJ) structures, for the single steps that a search with the learned potential OrbMol-v2 found likeliest. Saddles have transition-state theory's rates, and bonds that break without one a ceiling, from rejoining at every collision. The rates are for 10 Pa of the vapour in 100 Pa of N2, and are forward ones alone, so less is lost where the products rejoin. Surfaces, chains and routes of several steps aren't counted, and can be far faster. Against 5 measured rates of silanes' and aluminium alkyls' eliminations at high pressure, the rates were off by a mean factor of 18.1 in ωB97M-V, 19.8 in PBE0-D3(BJ) and 86.0 in r²SCAN-D4. As free-energy barriers, in ωB97M-V, 8 differences between them of over 0.2 eV (0.68 on average) were 29% off, and 100% had the right sign. So ωB97M-V missed our pass mark (tenfold, with differences under 50% off and 85% right in sign). No transition metal's rate was checked, nor the slowing at low pressure. These rates aren't in the simulation.", "RuOF4": {"fastest_at_400_°C": "RuOF4 → RuOF3 + F", "log10 of a ceiling on the calculated channels' forward rate per second at 200, 300 and 400 °C": {"ωB97M-V": [-12.8, -8.1, -4.8], "PBE0-D3(BJ)": [-13.3, -8.5, -5.2], "r²SCAN-D4": [-17.9, -12.1, -8.2], "ωB97M(2)": [-15.1, -9.9, -6.4], "CCSD(T)": [-14.0, -9.0, -5.7]}}, "H2O": {"fastest_at_400_°C": "H2O → OH + H", "log10 of a ceiling on the calculated channels' forward rate per second at 200, 300 and 400 °C": {"ωB97M-V": [-45.4, -36.0, -29.4], "PBE0-D3(BJ)": [-44.1, -35.0, -28.5], "r²SCAN-D4": [-44.1, -34.9, -28.5], "ωB97M(2)": [-45.7, -36.3, -29.6], "CCSD(T)": [-45.7, -36.3, -29.6]}}}}, "simulated_growth": {"about": "Simulated every 25 °C. Growth is the metal's atoms a nm² in the last cycle, and counts from 0.15. It's unlimited, as in chemical vapour deposition, if it's over 30 or if a dose of the precursor by itself still deposits over a quarter as much after 200 to 1,900 s of it, on the shared steps, which lack any traps or routes that this cycle's add. That deposit may then still be changing, by tenfold or more. What one reactant deposits otherwise is named at about that share, and etching is a net loss of the metal. Such rates assume an endless supply of gas. Self-limited growth needn't be saturated, since the cycle may clear the residues that stop a reactant by itself. A window is where growth is self-limited, the metal's share of the deposit is within 9 at.% of the film's, the precursor doesn't go on depositing with its residues, and no foreign solid is named. One is named only if it's favoured at the end of every dose (in unlimited growth, of the precursor's), among the elements and the incomplete set of compounds, nearly all binary, that were calculated. The face also has to hold over one atom a nm² of each of its foreign elements, even if only in whole ligands, so a solid may be favoured within a window too. Of several, the one that gains most for each of its atoms is named, though another may be more stable. All four functionals put every checked deposition from a halide, a carbonyl or RuO4 too far uphill, by about half of its enthalpy's mean size, so a lack of growth, or etching, may be false even where they agree.", "doubt": "RuF4 (which is assumed to be as volatile as RhF4) or RuOF3 (which is assumed to be as volatile as MoOF3) leaves as fast as its vapour pressure in the model allows at 100 °C in rev-vdW-DF2; 150 to 175 °C in r²SCAN+rVV10. That rate is an upper bound, and the pressure can be several powers of ten off, so any etching, onset or end of growth there is unsure. Up to 400 °C the film is etched as RuO4 in only some functionals (325 °C in RPBE), so that may be their error. Up to 400 °C the film is etched as RuOF3 (which is assumed to be as volatile as MoOF3) in only some functionals (350 to 400 °C in RPBE), so that may be their error.", "rev-vdW-DF2": {"outcomes": {"50 to 525 °C": "no growth of Ru, with solid RuO2 favoured", "550 to 625 °C": "etching, with solid RuO2 favoured", "650 °C": "etching"}, "°C": [100, 150, 200, 250, 300, 350, 400], "Ru in a cycle": [0, 0, 0, 0, 0, 0, 0], "Ru from the precursor alone": [0, 0, 0, 0, 0, 0, 0], "at_400_°C_where_the_cycles_give_no_growth": {"left_on_each_nm2": {"O*": 16}}}, "r²SCAN+rVV10": {"outcomes": {"50 to 600 °C": "no growth of Ru, with solid RuO2 favoured", "625 to 650 °C": "etching, with solid RuO2 favoured"}, "°C": [100, 150, 200, 250, 300, 350, 400], "Ru in a cycle": [0, 0, 0, 0, 0, 0, 0], "Ru from the precursor alone": [0, 0, 0, 0, 0, 0, 0], "at_400_°C_where_the_cycles_give_no_growth": {"left_on_each_nm2": {"O*": 16}}}, "optB88-vdW": {"outcomes": {"50 to 500 °C": "no growth of Ru, with solid RuO2 favoured", "525 to 600 °C": "etching, with solid RuO2 favoured", "625 to 650 °C": "etching"}, "°C": [100, 150, 200, 250, 300, 350, 400], "Ru in a cycle": [0, 0, 0, 0, 0, 0, 0], "Ru from the precursor alone": [0, 0, 0, 0, 0, 0, 0], "still_changing_in_the_last_cycle": "125 °C", "at_400_°C_where_the_cycles_give_no_growth": {"left_on_each_nm2": {"O*": 15}}}, "RPBE": {"outcomes": {"50 to 300 °C": "no growth of Ru, with solid RuO2 favoured", "325 to 650 °C": "etching"}, "°C": [100, 150, 200, 250, 300, 350, 400], "Ru in a cycle": [0, 0, 0, 0, -0.015, -1.2, -1.9], "Ru from the precursor alone": [0, 0, 0, 0, 0, -0.017, -1.6], "at_300_°C_where_the_cycles_give_no_growth": {"left_on_each_nm2": {"O*": 14}}}, "rev-vdW-DF2, if every adsorbate crowds every other": {"50 to 475 °C": "no growth of Ru, with solid RuO2 favoured", "500 to 550 °C": "no growth of Ru", "575 to 650 °C": "etching"}, "rev-vdW-DF2, if a metal atom can join or leave the film with one halogen, as at a kink": {"50 to 450 °C": "no growth of Ru, with solid RuO2 favoured", "475 to 625 °C": "etching, with solid RuO2 favoured", "650 °C": "etching"}}, "one_simulated_cycle": {"about": "Cycle 12 of rev-vdW-DF2's simulation at 400 °C, on each nm². Only the largest amounts are given.", "doses": [{"dose": "RuOF4", "gases_given_off_less_taken_up": {"RuOF4(g)": -0.33, "RuOF3(g)": 0.2, "RuF4(g)": 0.12, "O2(g)": 0.082}, "left_after_its_purge": {"O*": 16, "F*": 0.2}}, {"dose": "H2O", "gases_given_off_less_taken_up": {"HF(g)": 0.2, "H2O(g)": -0.12, "O2(g)": 0.042, "H2(g)": 0.024}, "left_after_its_purge": {"O*": 16}}]}, "simulated_window_up_to_400_°C": {"rev-vdW-DF2": "none", "r²SCAN+rVV10": "none", "optB88-vdW": "none", "RPBE": "none", "agreement": "No functional has one.", "rev-vdW-DF2, if every adsorbate crowds every other": "none", "rev-vdW-DF2, if the steps whose tops weren't found have no barrier": "none", "rev-vdW-DF2, if a metal atom can join or leave the film with one halogen, as at a kink": "none"}}